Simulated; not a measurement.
{"series": "The ions of PdFX, in the gas", "what_changes": "the ligand X", "about": "These values are gathered from the members' own records, and the series may have further members that aren't given here. A pair of members is compared in the methods that have both. The methods disagree on it if two put it in opposite orders, each by more than any stated margin, and it's otherwise too close to tell if one is within that margin. Signs are counted likewise. A percentage is null where the mean size is within the margin. Agreement between methods doesn't show that they're right.", "quantities": [{"quantity": "the vertical ionisation energy, in eV", "methods_and_checks": ["Single points in PySCF, in a triple-zeta basis with diffuse functions (quadruple zeta for CCSD(T)), on ωB97X-D3(BJ) structures, with a shared spin–orbit shift and, unless the value is vertical, zero-point energy. A member may never have been made. The check that follows covers only the members that are marked as within it. On 24 measured vertical ionisation energies of transition metals' compounds (d⁰ and d¹⁰ halides and oxides, metallocenes and two carbonyls), ωB97M-V is off by a mean of 0.22 eV (2.3%), which passes the limit of 5% that was set beforehand, as do its trends."], "members": [{"member": "PdCpF (X = Cp)", "note": "In the reference determinant of CCSD(T), PdCpF⁺ at the neutral's structure is a mixture of spins (⟨S²⟩ is 0.92, against 0.75 for a pure doublet), which makes CCSD(T) and B2GP-PLYP-D3(BJ) less sure. The singlet of PdCpF lies too close to its triplet to be sure of its spin.", "ωB97M-V": 8.28, "PBE0-D3(BJ)": 8.19, "r²SCAN-D4": 8.02, "B2GP-PLYP-D3(BJ)": 8.41, "CCSD(T)": 8.18}, {"member": "Pd(allyl)F (X = allyl, allyl)", "ωB97M-V": 9.12, "PBE0-D3(BJ)": 9.06, "r²SCAN-D4": 9.01, "B2GP-PLYP-D3(BJ)": 9.37, "CCSD(T)": 9.39}, {"member": "PdF2 (X = F)", "note": "The singlet of PdF2 lies too close to its triplet to be sure of its spin.", "ωB97M-V": 11.85, "PBE0-D3(BJ)": 11.59, "r²SCAN-D4": 11.16, "B2GP-PLYP-D3(BJ)": 11.56, "CCSD(T)": 11.74}, {"member": "PdF(acac) (X = acac, acetylacetonato)", "ωB97M-V": 9.08, "PBE0-D3(BJ)": 8.85, "r²SCAN-D4": 8.48, "B2GP-PLYP-D3(BJ)": 9.21}, {"member": "PdF(hfac) (X = hfac, hexafluoroacetylacetonato)", "note": "In the reference determinant of B2GP-PLYP-D3(BJ), PdF(hfac)⁺ at the neutral's structure is a mixture of spins (⟨S²⟩ is 0.96, against 0.75 for a pure doublet), which makes B2GP-PLYP-D3(BJ) less sure.", "ωB97M-V": 10.25, "PBE0-D3(BJ)": 10.0, "r²SCAN-D4": 9.57, "B2GP-PLYP-D3(BJ)": 10.49}], "agreement": {"margin": 0.05, "all methods": {"on_each_member's_sign": {"agree": 5, "disagree": 0}, "on_each_pair's_order": {"agree": 9, "disagree": 0, "too_close_to_tell": 1}}, "PBE0-D3(BJ) against ωB97M-V": {"on_each_member's_sign": {"agree": 5, "disagree": 0}, "on_each_pair's_order": {"agree": 9, "disagree": 0, "too_close_to_tell": 1}, "mean_difference": -0.178, "mean_absolute_difference_as_percent_of_the_mean_size": 1.8, "mean_absolute_difference_in_changes_between_members_as_percent_of_their_mean_size": 6.7}, "r²SCAN-D4 against ωB97M-V": {"on_each_member's_sign": {"agree": 5, "disagree": 0}, "on_each_pair's_order": {"agree": 9, "disagree": 0, "too_close_to_tell": 1}, "mean_difference": -0.468, "mean_absolute_difference_as_percent_of_the_mean_size": 4.8, "mean_absolute_difference_in_changes_between_members_as_percent_of_their_mean_size": 19.0}, "B2GP-PLYP-D3(BJ) against ωB97M-V": {"on_each_member's_sign": {"agree": 5, "disagree": 0}, "on_each_pair's_order": {"agree": 9, "disagree": 0, "too_close_to_tell": 1}, "mean_difference": 0.092, "mean_absolute_difference_as_percent_of_the_mean_size": 2.1, "mean_absolute_difference_in_changes_between_members_as_percent_of_their_mean_size": 14.3}, "CCSD(T) against ωB97M-V": {"on_each_member's_sign": {"agree": 3, "disagree": 0}, "on_each_pair's_order": {"agree": 3, "disagree": 0}, "mean_difference": 0.02, "mean_absolute_difference_as_percent_of_the_mean_size": 1.6, "mean_absolute_difference_in_changes_between_members_as_percent_of_their_mean_size": 10.6}}}, {"quantity": "the adiabatic ionisation energy, in eV", "methods_and_checks": ["Single points in PySCF, in a triple-zeta basis with diffuse functions (quadruple zeta for CCSD(T)), on ωB97X-D3(BJ) structures, with a shared spin–orbit shift and, unless the value is vertical, zero-point energy. A member may never have been made. Each ion has the lowest form that any start reached. Other isomers weren't searched for, and may lie lower. The check that follows covers only the members that are marked as within it. On 23 measured adiabatic ionisation energies of transition metals' compounds (small oxides, carbonyls, Cp compounds and three monofluorides), ωB97M-V is off by a mean of 0.22 eV (2.9%), which passes the limit of 5% that was set beforehand, as do its trends."], "members": [{"member": "PdCpF (X = Cp)", "note": "The singlet of PdCpF lies too close to its triplet to be sure of its spin.", "ωB97M-V": 7.91, "PBE0-D3(BJ)": 7.83, "r²SCAN-D4": 7.73, "B2GP-PLYP-D3(BJ)": 7.69, "CCSD(T)": 7.82}, {"member": "Pd(allyl)F (X = allyl, allyl)", "ωB97M-V": 8.81, "PBE0-D3(BJ)": 8.76, "r²SCAN-D4": 8.74, "B2GP-PLYP-D3(BJ)": 9.03, "CCSD(T)": 9.07}, {"member": "PdF2 (X = F)", "note": "The singlet of PdF2 lies too close to its triplet to be sure of its spin. The doublet of PdF2⁺ lies too close to its quartet to be sure of its spin.", "ωB97M-V": 11.64, "PBE0-D3(BJ)": 11.4, "r²SCAN-D4": 11.05, "B2GP-PLYP-D3(BJ)": 11.42, "CCSD(T)": 11.56}, {"member": "PdF(acac) (X = acac, acetylacetonato)", "ωB97M-V": 8.7, "PBE0-D3(BJ)": 8.66, "r²SCAN-D4": 8.51, "B2GP-PLYP-D3(BJ)": 8.85}, {"member": "PdF(hfac) (X = hfac, hexafluoroacetylacetonato)", "note": "In r²SCAN-D4 the adiabatic ionisation energy is above the vertical one, by up to 0.11 eV in electronic energy, which a method's own lowest structures and states couldn't give. These are single points on ωB97X-D3(BJ)'s, so at least one of the two values is poor there. In the reference determinant of B2GP-PLYP-D3(BJ), PdF(hfac)⁺ is a mixture of spins (⟨S²⟩ is 0.95, against 0.75 for a pure doublet), which makes B2GP-PLYP-D3(BJ) less sure.", "ωB97M-V": 9.87, "PBE0-D3(BJ)": 9.84, "r²SCAN-D4": 9.64, "B2GP-PLYP-D3(BJ)": 10.09}], "agreement": {"margin": 0.05, "all methods": {"on_each_member's_sign": {"agree": 5, "disagree": 0}, "on_each_pair's_order": {"agree": 10, "disagree": 0}}, "PBE0-D3(BJ) against ωB97M-V": {"on_each_member's_sign": {"agree": 5, "disagree": 0}, "on_each_pair's_order": {"agree": 10, "disagree": 0}, "mean_difference": -0.088, "mean_absolute_difference_as_percent_of_the_mean_size": 0.9, "mean_absolute_difference_in_changes_between_members_as_percent_of_their_mean_size": 5.3}, "r²SCAN-D4 against ωB97M-V": {"on_each_member's_sign": {"agree": 5, "disagree": 0}, "on_each_pair's_order": {"agree": 10, "disagree": 0}, "mean_difference": -0.252, "mean_absolute_difference_as_percent_of_the_mean_size": 2.7, "mean_absolute_difference_in_changes_between_members_as_percent_of_their_mean_size": 12.6}, "B2GP-PLYP-D3(BJ) against ωB97M-V": {"on_each_member's_sign": {"agree": 5, "disagree": 0}, "on_each_pair's_order": {"agree": 10, "disagree": 0}, "mean_difference": 0.03, "mean_absolute_difference_as_percent_of_the_mean_size": 2.2, "mean_absolute_difference_in_changes_between_members_as_percent_of_their_mean_size": 15.3}, "CCSD(T) against ωB97M-V": {"on_each_member's_sign": {"agree": 3, "disagree": 0}, "on_each_pair's_order": {"agree": 3, "disagree": 0}, "mean_difference": 0.03, "mean_absolute_difference_as_percent_of_the_mean_size": 1.5, "mean_absolute_difference_in_changes_between_members_as_percent_of_their_mean_size": 9.4}}}, {"quantity": "the adiabatic electron affinity, in eV", "methods_and_checks": ["Single points in PySCF, in a triple-zeta basis with diffuse functions (quadruple zeta for CCSD(T)), on ωB97X-D3(BJ) structures, with a shared spin–orbit shift and, unless the value is vertical, zero-point energy. A member may never have been made. Each ion has the lowest form that any start reached. Other isomers weren't searched for, and may lie lower. The check that follows covers only the members that are marked as within it. On 36 measured adiabatic electron affinities of transition metals' compounds (mostly oxides and carbonyls, with only two halides), ωB97M-V is off by a mean of 0.20 eV (9.8%), which passes the limit of 12% that was set beforehand, as do its trends."], "members": [{"member": "PdCpF (X = Cp)", "note": "The singlet of PdCpF lies too close to its triplet to be sure of its spin.", "ωB97M-V": 2.15, "PBE0-D3(BJ)": 2.02, "r²SCAN-D4": 1.93, "B2GP-PLYP-D3(BJ)": 2.09, "CCSD(T)": 2.1}, {"member": "Pd(allyl)F (X = allyl, allyl)", "ωB97M-V": 1.31, "PBE0-D3(BJ)": 1.24, "r²SCAN-D4": 1.2, "B2GP-PLYP-D3(BJ)": 1.09, "CCSD(T)": 1.17}, {"member": "PdF2 (X = F)", "note": "The singlet of PdF2 lies too close to its triplet to be sure of its spin.", "ωB97M-V": 3.52, "PBE0-D3(BJ)": 3.3, "r²SCAN-D4": 3.11, "B2GP-PLYP-D3(BJ)": 3.58, "CCSD(T)": 3.52}, {"member": "PdF(acac) (X = acac, acetylacetonato)", "ωB97M-V": 2.31, "PBE0-D3(BJ)": 2.13, "r²SCAN-D4": 1.98, "B2GP-PLYP-D3(BJ)": 2.29}, {"member": "PdF(hfac) (X = hfac, hexafluoroacetylacetonato)", "ωB97M-V": 3.33, "PBE0-D3(BJ)": 3.16, "r²SCAN-D4": 3.01, "B2GP-PLYP-D3(BJ)": 3.34}], "agreement": {"margin": 0.05, "all methods": {"on_each_member's_sign": {"agree": 5, "disagree": 0}, "on_each_pair's_order": {"agree": 9, "disagree": 0, "too_close_to_tell": 1}}, "PBE0-D3(BJ) against ωB97M-V": {"on_each_member's_sign": {"agree": 5, "disagree": 0}, "on_each_pair's_order": {"agree": 10, "disagree": 0}, "mean_difference": -0.154, "mean_absolute_difference_as_percent_of_the_mean_size": 6.1, "mean_absolute_difference_in_changes_between_members_as_percent_of_their_mean_size": 6.3}, "r²SCAN-D4 against ωB97M-V": {"on_each_member's_sign": {"agree": 5, "disagree": 0}, "on_each_pair's_order": {"agree": 9, "disagree": 0, "too_close_to_tell": 1}, "mean_difference": -0.278, "mean_absolute_difference_as_percent_of_the_mean_size": 11.0, "mean_absolute_difference_in_changes_between_members_as_percent_of_their_mean_size": 12.7}, "B2GP-PLYP-D3(BJ) against ωB97M-V": {"on_each_member's_sign": {"agree": 5, "disagree": 0}, "on_each_pair's_order": {"agree": 10, "disagree": 0}, "mean_difference": -0.046, "mean_absolute_difference_as_percent_of_the_mean_size": 2.9, "mean_absolute_difference_in_changes_between_members_as_percent_of_their_mean_size": 11.2}, "CCSD(T) against ωB97M-V": {"on_each_member's_sign": {"agree": 3, "disagree": 0}, "on_each_pair's_order": {"agree": 3, "disagree": 0}, "mean_difference": -0.0633, "mean_absolute_difference_as_percent_of_the_mean_size": 2.7, "mean_absolute_difference_in_changes_between_members_as_percent_of_their_mean_size": 6.3}}}, {"quantity": "the peak of the total cross section for ionisation by electrons, in Å²", "methods_and_checks": ["The binary-encounter-Bethe (BEB) model, on PySCF's Hartree–Fock orbitals with its threshold moved to DFT's ionisation energy, or on G₀W₀'s levels from ωB97X-D3(BJ). Both have core potentials beyond Ne. On 1 measured peak cross section of a transition metal's compound, BEB on Hartree–Fock's levels is off by 0.30 Å² (2.0%), but that is too few to judge."], "members": [{"member": "PdCpF (X = Cp)", "note": "The singlet of PdCpF lies too close to its triplet to be sure of its spin.", "BEB on Hartree–Fock's levels": 15.4, "BEB on G₀W₀'s levels": 18.6}, {"member": "Pd(allyl)F (X = allyl, allyl)", "BEB on Hartree–Fock's levels": 12.7, "BEB on G₀W₀'s levels": 15.2}, {"member": "PdF2 (X = F)", "note": "The singlet of PdF2 lies too close to its triplet to be sure of its spin.", "BEB on Hartree–Fock's levels": 6.13, "BEB on G₀W₀'s levels": 7.77}, {"member": "PdF(acac) (X = acac, acetylacetonato)", "BEB on Hartree–Fock's levels": 18.4, "BEB on G₀W₀'s levels": 22.6}, {"member": "PdF(hfac) (X = hfac, hexafluoroacetylacetonato)", "BEB on Hartree–Fock's levels": 19.6, "BEB on G₀W₀'s levels": 24.3}], "agreement": {"BEB on G₀W₀'s levels against BEB on Hartree–Fock's levels": {"on_each_member's_sign": {"agree": 5, "disagree": 0}, "on_each_pair's_order": {"agree": 10, "disagree": 0}, "mean_difference": 3.25, "mean_absolute_difference_as_percent_of_the_mean_size": 22.5, "mean_absolute_difference_in_changes_between_members_as_percent_of_their_mean_size": 24.0}}}, {"quantity": "the mean static electronic polarisability, in Å³", "methods_and_checks": ["ωB97M-V without its VV10 term, in PySCF, with all electrons in x2c-TZVPPall and diffuse functions. The polarisability is the electronic part alone, from the dipole in small static fields. The check that follows covers only the members that are marked as within it. On 16 measured polarisabilities (of hydrides, halides, three metallocenes and OsO4), ωB97M-V is off by a mean of 0.31 Å³ (3.6%), which passes the limit of 6% that was set beforehand, as do its trends."], "members": [{"member": "PdCpF (X = Cp)", "note": "The singlet of PdCpF lies too close to its triplet to be sure of its spin.", "ωB97M-V": 12.6}, {"member": "Pd(allyl)F (X = allyl, allyl)", "ωB97M-V": 9.68}, {"member": "PdF2 (X = F)", "note": "The singlet of PdF2 lies too close to its triplet to be sure of its spin.", "ωB97M-V": 4.67}, {"member": "PdF(acac) (X = acac, acetylacetonato)", "ωB97M-V": 15.4}, {"member": "PdF(hfac) (X = hfac, hexafluoroacetylacetonato)", "ωB97M-V": 15.8}]}]}